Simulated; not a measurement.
{"formula": "C13H8AgF3N2O3S2", "space_group": "P-1", "property": "doping limits", "method": {"name": "r²SCAN+rVV10 supercells of the charged native defects, at one k-point, corrected for their size, and set against HSE06's band edges", "program": "VASP 6.6.1, with our DFT code for the band edges and the permittivity, and pydefect 0.10.1 for the correction", "known_error": "Where two crystals' limits differed by 0.75 eV or more, the one with the lower value had reached the higher measured carrier density in 26 of 26 p-type pairs, mostly against three oxides, and 36 of 47 n-type ones, and in wide gaps the limits can be too hopeful by 0.7 eV or more."}, "notes": ["A limit is the Fermi level at which the first of these native defects costs nothing, and says nothing of whether a dopant dissolves or is shallow. The growth may be as rich in F as the element is at 0 K, and isn't limited by the hot gas.", "The remaining notes are on the crystal's structure and ground state.", "r²SCAN+rVV10 puts Cu's and Ag's filled d levels too high, so such a compound's gap is typically 0.6 to 1.1 eV too narrow, and can close."], "caution": "Some of these results are doubtful; see the notes after them.", "structure": {"cell": {"a": 7.96, "b": 9.724, "c": 10.218, "alpha": 110.65, "beta": 100.42, "gamma": 97.08}, "sites": [["Ag", "2i", 0.2142, 0.3489, 0.3733], ["C", "2i", 0.0125, 0.9818, 0.1951], ["C", "2i", 0.0036, 0.7646, 0.3216], ["C", "2i", 0.1, 0.1565, 0.8742], ["C", "2i", 0.1054, 0.2633, 0.811], ["C", "2i", 0.1227, 0.0123, 0.3291], ["C", "2i", 0.1188, 0.9028, 0.3901], ["C", "2i", 0.2488, 0.5283, 0.1767], ["C", "2i", 0.3257, 0.6336, 0.1313], ["C", "2i", 0.3305, 0.1374, 0.5305], ["C", "2i", 0.3881, 0.7998, 0.833], ["C", "2i", 0.4377, 0.6383, 0.4013], ["C", "2i", 0.4667, 0.7437, 0.2255], ["C", "2i", 0.474, 0.2534, 0.6361], ["O", "2i", 0.1065, 0.6209, 0.8111], ["O", "2i", 0.113, 0.7081, 0.6149], ["O", "2i", 0.2898, 0.5266, 0.6436], ["N", "2i", 0.2407, 0.1446, 0.4125], ["N", "2i", 0.3042, 0.5306, 0.3096], ["H", "2i", 0.0147, 0.0667, 0.149], ["H", "2i", -0.0004, 0.682, 0.37], ["H", "2i", 0.1371, 0.4414, 0.1077], ["H", "2i", 0.187, 0.1818, 0.9781], ["H", "2i", 0.1964, 0.3701, 0.8654], ["H", "2i", 0.2735, 0.6295, 0.0243], ["H", "2i", 0.4743, 0.639, 0.5091], ["H", "2i", 0.4694, 0.1739, 0.8081], ["S", "2i", 0.2033, 0.6463, 0.7115], ["S", "2i", 0.2726, 0.9706, 0.5525], ["F", "2i", 0.3308, 0.9179, 0.9122], ["F", "2i", 0.4863, 0.7522, 0.9232], ["F", "2i", 0.4915, 0.8459, 0.7605]], "relaxed_in": "r²SCAN+rVV10", "starting_structure": "a measured one from the Crystallography Open Database"}, "values": {"host_band_gap_eV": 3.41, "p_type_limit_above_valence_band_eV": null, "n_type_limit_below_conduction_band_eV": 1.39, "growth_for_these_limits": "the one that needs the least gas", "are_only_lower_bounds": true}, "ground_state": {"method": "r²SCAN+rVV10", "program": "our DFT code", "energy_above_hull_meV_per_atom": 294, "magnetic_order": "none"}, "notes_on_the_results": {"notes": ["The limits are from vacancies of Ag, C, O, N, H, S and F; the vacancies of whole C₁₂N₂H₈S and CSO₃F₃ groups; interstitial Ag, C, O, N, H, S and F; the antisites Ag on C, Ag on O, Ag on N, Ag on H, Ag on S, Ag on F, C on Ag, C on O, C on N, C on H, C on S, C on F, O on Ag, O on C, O on N, O on H, O on S, O on F, N on Ag, N on C, N on O, N on H, N on S, N on F, H on Ag, H on C, H on O, H on N, H on S, H on F, S on Ag, S on C, S on O, S on N, S on H, S on F, F on Ag, F on C, F on O, F on N, F on H and F on S. Of the sites of C and H, only three each were calculated. Net charges are in brackets, with any spin. The elements' usual charges are no guide here, so each is taken with its electrons paired at growing charges of both signs, up to one that is too great for it, and beyond 4 only as far as its ions' full charges lead. Unpaired electrons are tried where one of those states has a level for them. A listed state needn't be the defect's stable one anywhere in the gap, and at a high charge may include carriers that the host traps beside it. A defect that rebuilds its bonds in a way that wasn't calculated may cost less, which would make a limit too hopeful. No group was calculated as an interstitial. The supercell has 128 atoms, and its images lie 11.4 Å apart. There, at one mean-value k-point, away from Γ, VASP relaxed 1064 defect structures with PBEsol, and then, with r²SCAN+rVV10, each defect's best at each charge that it held. A relaxation stops, often at its first step in the second functional, once it is predicted to gain under 4 meV more in the first or 8 meV in the second, and that gain is counted. One that runs out of steps may have up to 50 meV left. The size correction (after Kumagai and Oba) uses a static permittivity of 3.4 to 4.6 by axis.", "Aligned by the mean electrostatic potential, HSE06's valence-band top lies 0.54 eV below r²SCAN+rVV10's, and its conduction-band bottom 0.39 eV above r²SCAN+rVV10's, whose gap is 2.48 eV with the supercell's settings. The chemical potentials are bounded by the crystal's competing phases, calculated in our DFT code with r²SCAN+rVV10 at 0 K, and by H₂, N₂ and O₂ at 1000 K and 1 bar, with free energies from CODATA and the NIST-JANAF tables. Any lower form of its own formula is ignored. These energies put the crystal 294 meV per atom above its competing phases of other formulas, so it is taken as level with them, which narrows the chemical potentials' range or fixes them. No growth is in equilibrium with so unstable a crystal. Its own atoms' chemical potentials are on average 0.29 eV higher than those that are used, and one element's may be many times that, which could shift a limit either way.", "p-type limit: not settled, since a calculation gave no energy for C on O (2+), which might pin first. The structures that did settle put it at 2.64 eV or more, counted from the valence-band top into the gap. With the Fermi level at that value, the CSO₃F₃ vacancy (+) costs nothing. This is with chemical potentials, counted from the elements at 0 K, of −0.28 eV for Ag, 0.00 eV for C, −2.08 eV for O, −0.06 eV for N, −0.71 eV for H, 0.00 eV for S and −2.93 eV for F, in equilibrium with elemental C, H₂ gas at 1000 K and 1 bar, elemental S, solid AgS₂ (structure by analogy), solid CO₂ from the Materials Project, solid NH₄HF₂ from the Materials Project and solid C₃H₃O₃N₃ from the Materials Project. By these energies the crystal can't form from H₂, N₂ and O₂ at 1000 K and 1 bar (−0.71 eV for H, −1.03 eV for N and −1.10 eV for O), so the growth that needs the least of those gases is taken, whether or not it is the best. For p-type doping it is usually the worst.", "In that growth, with the Fermi level at the valence-band top, the formation energies, in the order in which the donors would pin it, are −2.64 eV for the CSO₃F₃ vacancy (+), −1.62 eV for N on C (+), −0.50 eV for interstitial H (+), −0.09 eV for S on N (+), 0.25 eV for interstitial Ag (+), 0.28 eV for F on O (+), 0.63 eV for O on C (2+), 0.36 eV for O on N (+), 0.41 eV for S on H (+), 0.64 eV for O on H (+), 0.69 eV for H on O (+), 0.80 eV for Ag on O (+), 1.87 eV for Ag on H (2+), 2.20 eV for Ag on C (2+, spin 1/2), 1.15 eV for interstitial F (+), 1.15 eV for S on C (+, spin 1/2), 1.15 eV for the H vacancy (+), 1.16 eV for H on C (+), 2.37 eV for interstitial S (2+), 2.60 eV for N on F (2+), 2.60 eV for S on C (2+), 1.33 eV for Ag on H (+, spin 1/2), 2.66 eV for N on H (2+), 1.38 eV for O on C (+, spin 1/2), 2.89 eV for C on H (2+, spin 1/2), 1.47 eV for H on S (+), 4.41 eV for C on H (3+), 1.48 eV for F on C (+), 1.62 eV for the F vacancy (+), 1.88 eV for interstitial S (+, spin 1/2), 1.94 eV for N on H (+, spin 1/2), 1.98 eV for F on S (+), 1.99 eV for interstitial N (+), 2.17 eV for C on N (+), 2.36 eV for C on F (+), 2.39 eV for Ag on C (+), 2.50 eV for N on O (+), 5.01 eV for F on N (2+), 2.83 eV for C on H (+), 5.68 eV for interstitial C (2+), 2.88 eV for Ag on S (+), 3.36 eV for F on N (+, spin 1/2) and 4.91 eV for interstitial C (+, spin 1/2). Where a defect costs more at a greater charge, by these energies it never takes that charge with the Fermi level in the gap. For the N vacancy (+), a lower form of interstitial C (2+), a lower form of Ag on C (+), Ag on N (2+), C on Ag (+), O on F (+), S on Ag (+), a lower form of S on C (2+), S on F (+) and F on S (3+) there is only a rough estimate from PBEsol, by which each would pin the Fermi level later. Around the CSO₃F₃ vacancy (+), its 3 nearest H (at first 2.99 to 3.41 Å away) move by under 0.05 Å on average, counted from where the group's middle was.", "n-type limit: 1.39 eV, counted from the conduction-band bottom into the gap. With the Fermi level there, O on F (−) costs nothing. This is with chemical potentials, counted from the elements at 0 K, of −0.12 eV for Ag, 0.00 eV for C, −2.08 eV for O, −0.06 eV for N, −0.71 eV for H, −0.08 eV for S and −2.93 eV for F, in equilibrium with elemental C, H₂ gas at 1000 K and 1 bar, solid AgS₂ (structure by analogy), solid CO₂ from the Materials Project, solid NH₄HF₂ from the Materials Project, solid C₃H₃O₃N₃ from the Materials Project and solid Ag₂S from the Materials Project. By these energies the crystal can't form from H₂, N₂ and O₂ at 1000 K and 1 bar (−0.71 eV for H, −1.03 eV for N and −1.10 eV for O), so the growth that needs the least of those gases is taken, whether or not it is the best. For p-type doping it is usually the worst.", "In that growth, with the Fermi level at the conduction-band bottom, the formation energies, in the order in which the acceptors would pin it, are −1.39 eV for O on F (−), −1.01 eV for O on H (−), −0.93 eV for the Ag vacancy (−), −0.80 eV for S on F (−), −0.73 eV for N on S (−), −0.60 eV for S on H (−), 0.12 eV for N on C (−), 0.12 eV for S on Ag (−), 0.29 eV for interstitial F (−), 0.71 eV for N on F (2−), 0.73 eV for F on Ag (2−), 0.40 eV for interstitial H (−), 0.53 eV for the N vacancy (−), 0.60 eV for the H vacancy (−), 0.65 eV for H on C (−), 1.31 eV for the C vacancy (2−), 0.67 eV for C on N (−), 0.70 eV for F on O (−), 1.46 eV for N on H (2−), 0.83 eV for N on H (−, spin 1/2), 0.86 eV for O on Ag (−), 0.93 eV for F on C (−), 0.98 eV for the F vacancy (−), 2.05 eV for C on S (2−), 3.10 eV for H on S (3−), 1.04 eV for N on O (−), 1.12 eV for N on F (−, spin 1/2), 2.73 eV for interstitial S (2−), 1.37 eV for C on F (−), 1.42 eV for S on N (−), 2.87 eV for N on Ag (2−), 2.88 eV for Ag on F (2−), 2.90 eV for S on C (2−), 1.47 eV for F on Ag (−, spin 1/2), 1.64 eV for the C vacancy (−, spin 1/2), 1.64 eV for C on S (−, spin 1/2), 3.37 eV for F on N (2−), 5.42 eV for C on F (3−), 3.62 eV for O on C (2−), 1.85 eV for interstitial N (−), 3.81 eV for H on N (2−), 3.83 eV for C on F (2−, spin 1/2), 2.02 eV for Ag on F (−, spin 1/2), 2.17 eV for N on Ag (−, spin 1/2), 2.17 eV for F on N (−, spin 1/2), 4.39 eV for C on O (2−), 2.24 eV for H on S (−), 2.24 eV for S on C (−, spin 1/2), 2.49 eV for H on N (−, spin 1/2), 8.05 eV for Ag on S (3−), 2.76 eV for O on N (−), 2.81 eV for F on S (−), 5.93 eV for interstitial C (2−), 3.05 eV for interstitial Ag (−), 3.10 eV for O on C (−, spin 1/2), 3.21 eV for Ag on C (−), 3.37 eV for C on H (−), 3.58 eV for C on Ag (−), 3.65 eV for Ag on O (−), 3.86 eV for Ag on S (−), 4.12 eV for C on O (−, spin 1/2) and 4.26 eV for interstitial C (−, spin 1/2). Where a defect costs more at a greater charge, by these energies it never takes that charge with the Fermi level in the gap. For a lower form of the F vacancy (−), a lower form of interstitial C (2−), a lower form of Ag on C (−), Ag on C (3−), a lower form of Ag on O (−), a lower form of Ag on S (3−), a lower form of C on S (2−), O on S (2−), a lower form of N on F (2−), H on O (−), a lower form of H on N (2−), a lower form of S on C (2−), a lower form of F on C (−), F on C (3−), F on C (2−) and a lower form of F on N (2−) there is only a rough estimate from PBEsol, by which each would pin the Fermi level later. O on F (−) has 1 C at 1.24 Å, where F had 1 C at 1.34 Å.", "HSE06 often falls short in a gap this wide. DD-RSH-CAM, a hybrid whose exact exchange follows the crystal's screening in r²SCAN, puts the band edges 4.9 eV apart, by our DFT code and without spin–orbit coupling. In oxides that is often 0.5 eV or more too wide. With its edges in place of HSE06's, the same defects would give an n-type limit of 2.15 eV. In our tests on four oxides and nitrides, published n-type limits lay within about 0.2 eV of DD-RSH-CAM's, and three p-type ones between the two hybrids'.", "The Ag vacancy (+), the C vacancy (2+), the C vacancy (+), the O vacancy (2+), the O vacancy (+), the N vacancy (3+), the N vacancy (2+), the H vacancy (3+), the H vacancy (2+), the S vacancy (2+), the S vacancy (+), the F vacancy (3+), the F vacancy (2+), the C₁₂N₂H₈S vacancy (2+), the CSO₃F₃ vacancy (3+), the CSO₃F₃ vacancy (2+), interstitial Ag (3+), interstitial Ag (2+), interstitial C (4+), interstitial C (3+), interstitial O (2+), interstitial O (+), interstitial N (3+), interstitial N (2+), interstitial H (3+), interstitial H (2+), interstitial S (4+), interstitial S (3+), interstitial F (3+), interstitial F (2+), Ag on C (3+), Ag on O (3+), Ag on O (2+), Ag on N (4+), Ag on N (3+), Ag on H (4+), Ag on H (3+), Ag on S (3+), Ag on S (2+), Ag on F (2+), Ag on F (+), C on Ag (3+), C on Ag (2+), C on O (4+), C on O (3+), C on N (3+), C on N (2+), C on S (2+), C on S (+), C on F (3+), C on F (2+), O on Ag (+), O on C (4+), O on C (3+), O on N (3+), O on N (2+), O on H (3+), O on H (2+), O on S (2+), O on S (+), O on F (3+), O on F (2+), N on Ag (2+), N on Ag (+), N on C (3+), N on C (2+), N on O (3+), N on O (2+), N on H (4+), N on H (3+), N on S (+), N on S (3+), N on S (2+), N on F (4+), N on F (3+), H on Ag (2+), H on Ag (+), H on C (3+), H on C (2+), H on O (3+), H on O (2+), H on N (2+), H on N (+), H on S (3+), H on S (2+), H on F (2+), H on F (+), S on Ag (3+), S on C (4+), S on C (3+), S on O (2+), S on O (+), S on N (3+), S on N (2+), S on H (3+), S on H (2+), S on F (3+), S on F (2+), F on Ag (2+), F on Ag (+), F on C (3+), F on C (2+), F on O (3+), F on O (2+), F on N (4+), F on N (3+), F on H (2+) and F on H (+) are left out, since each doesn't hold that charge here, and takes electrons from the valence band or from distant atoms. The Ag vacancy (3−), the Ag vacancy (2−), the C vacancy (4−), the C vacancy (3−), the O vacancy (2−), the O vacancy (−), the N vacancy (3−), the N vacancy (2−), the H vacancy (3−), the H vacancy (2−), the S vacancy (2−), the F vacancy (3−), the F vacancy (2−), the C₁₂N₂H₈S vacancy (2−), the CSO₃F₃ vacancy (−), interstitial Ag (3−), interstitial Ag (2−), interstitial C (4−), interstitial C (3−), interstitial O (2−), interstitial O (−), interstitial N (3−), interstitial N (2−), interstitial H (3−), interstitial H (2−), interstitial S (4−), interstitial S (−), interstitial S (3−), interstitial F (3−), interstitial F (2−), Ag on O (3−), Ag on O (2−), Ag on N (2−), Ag on N (−), Ag on H (2−), Ag on H (−), Ag on S (5−), Ag on S (4−), Ag on F (4−), Ag on F (3−), C on Ag (3−), C on Ag (2−), C on O (4−), C on O (3−), C on N (3−), C on N (2−), C on H (3−), C on H (2−), C on S (4−), C on S (3−), O on Ag (3−), O on Ag (2−), O on C (4−), O on C (3−), O on N (3−), O on N (2−), O on H (3−), O on H (2−), O on S (4−), O on S (3−), O on F (3−), O on F (2−), N on Ag (4−), N on Ag (3−), N on C (3−), N on C (2−), N on O (3−), N on O (2−), N on H (4−), N on H (3−), N on S (3−), N on S (2−), N on F (4−), N on F (3−), H on Ag (2−), H on Ag (−), H on C (3−), H on C (2−), H on O (3−), H on O (2−), H on N (4−), H on N (3−), H on S (5−), H on S (2−), H on S (4−), H on F (2−), H on F (−), S on Ag (3−), S on Ag (2−), S on C (4−), S on C (3−), S on O (2−), S on O (−), S on N (3−), S on N (2−), S on H (3−), S on H (2−), S on F (3−), S on F (2−), F on Ag (4−), F on Ag (3−), F on O (3−), F on O (2−), F on N (4−), F on H (2−), F on H (−), F on S (3−) and F on S (2−) are left out, since each doesn't hold that charge here, and gives electrons to the conduction band or to distant atoms. N on F (+), the S vacancy (−) and Ag on S (2−) are left out, since each gave no energy, so a limit may in truth lie deeper in the gap. Whether a defect holds a charge was tested only in PBEsol or r²SCAN, so a state that is left out might be held with the Fermi level between r²SCAN's band edge and HSE06's. One of the runs for each of the C vacancy (2+), the N vacancy (+), the N vacancy (3+), the F vacancy (+), the F vacancy (3+), interstitial C (2+), interstitial C (4+), interstitial N (3+), interstitial H (+), interstitial H (3+), interstitial S (2+), interstitial F (3+), Ag on C (3+), Ag on N (2+), Ag on N (4+), Ag on S (+), Ag on F (2+), C on Ag (3+), C on O (4+), C on F (+), C on F (3+), O on C (2+), O on C (4+), O on H (+), N on H (4+), N on S (+), N on F (2+), N on F (4+), H on C (+), H on C (3+), H on S (+), H on S (3+), S on Ag (3+), S on C (4+), S on F (+), F on C (+), F on C (3+), F on N (2+), F on S (+), the C vacancy (2−), the C vacancy (4−), the N vacancy (3−), the S vacancy (2−), Ag on O (3−), Ag on S (−), Ag on S (3−), Ag on S (5−), C on S (2−), O on C (2−), O on S (4−), N on H (2−), N on F (2−), H on Ag (2−), H on O (3−), S on N (−), F on Ag (4−), F on C (3−), F on O (−), F on O (3−), F on N (2−), F on S (−) and F on S (3−) gave no usable energy, so a cheaper form may have been missed. A hole or an electron in a wide orbital that is made of a band's own states is taken to move with that band's edge from r²SCAN to HSE06. The formation energies above include that change, which is 1.07 eV for S on C (2+), 0.78 eV for interstitial Ag (−), 0.78 eV for interstitial C (2−), 0.78 eV for interstitial S (2−), 0.78 eV for Ag on O (−), 0.78 eV for Ag on F (2−), 0.39 eV for Ag on F (−, spin 1/2), 0.78 eV for O on N (−), 0.78 eV for H on N (2−), 0.78 eV for H on S (3−) and 0.78 eV for F on N (2−).", "The remaining notes are on the crystal's structure and ground state.", "Its volume ends 6% smaller than in the measured structure from which it began. The calculation leaves out thermal and zero-point expansion."]}, "run_times": {"this_property": ["Our DFT code, r²SCAN single point, 2 runs (64 atoms): 12 s (18 k-points) and 35 s (80 k-points) on 16 vCPUs (AMD EPYC).", "Our DFT code, r²SCAN single point with band energies, 3 runs (64 atoms): from 25 s (36 k-points, bands at 4 k-points) to 35 s (18 k-points, bands at 65 k-points) on 16 vCPUs, summing to 86 s.", "Our DFT code, HSE06 single point with band energies (64 atoms, 12 k-points, bands at 2 k-points): 6.7 min on 32 vCPUs (Intel Xeon).", "Our DFT code, r²SCAN DFPT Γ-point phonons, permittivity and Born charges with their ground state (64 atoms, 36 k-points, further k-points of its own for the field's response): 3.7 min on 16 vCPUs (AMD EPYC).", "pydefect, finite-size charge corrections, 1084 runs: 1 to 5 s each on 4 vCPUs, summing to 48 min.", "Our DFT code, r²SCAN DFPT permittivity and Born charges with their ground state (64 atoms, 36 k-points, further k-points of its own for the field's response): 83 s on 16 vCPUs (Intel Xeon).", "Our DFT code, RPA@r²SCAN dielectric matrix at one q-point with its ground state (64 atoms, 1 k-point, 2,973 empty bands, 100 eV screening cutoff): 68 s on 16 vCPUs (AMD EPYC).", "Our DFT code, DD-RSH-CAM single point (64 atoms, 12 k-points): 4.9 min on 32 vCPUs (Intel Xeon).", "Our DFT code, DD-RSH-CAM's screened stand-in single point with band energies (64 atoms, 12 k-points, bands at 2 k-points): 8.4 min on 32 vCPUs (Intel Xeon).", "Its runs, timed or not, include those on the perfect crystal, and any on an element, but not those behind its hull of competing phases."]}}